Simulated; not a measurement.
{"formula": "TiS2", "space_group": "P6_3/mmc", "property": "Raman spectrum", "method": {"name": "harmonic modes at Γ, from force constants by displacements in r²SCAN+rVV10, and Born charges and Raman tensors by perturbation theory in r²SCAN, with Placzek's formula for a powder's areas at 532 nm and 300 K, off resonance", "program": "The DFT code, with our own scripts for the modes, their symmetries and their areas", "known_error": "In our tests on 40 insulators, half of 110 measured Raman lines were met within 1.4%, and nine in ten within 7%; none of those crystals had an imaginary mode at Γ."}, "notes": ["Strongest means of largest area. Widths aren't calculated, and a narrow line may stand taller."], "caution": "Some of these results are doubtful; see the notes after them.", "values": {"lines_allowed_by_symmetry": 3, "strongest_line_cm-1": null, "strongest_line_percent_of_area": null, "strongest_line_efficiency_1e-9_per_cm_per_sr": null, "total_efficiency_1e-9_per_cm_per_sr": null, "lines": [{"frequency_cm-1": 247, "symmetry": "E1g", "area_percent_of_strongest": null, "kinetic_energy_and_motion": "S 100%"}, {"frequency_cm-1": 248, "symmetry": "E2g", "area_percent_of_strongest": null, "kinetic_energy_and_motion": "S 100%"}, {"frequency_cm-1": 343, "symmetry": "A1g", "area_percent_of_strongest": null, "kinetic_energy_and_motion": "S 100%"}], "optical_modes_by_where_symmetry_allows_them": {"Raman": "A1g + E1g + E2g", "infrared": "A2u + E1u", "neither Raman nor infrared": "B1g + 2B2u + 2E2u"}, "mean_electronic_permittivity": 14.3}, "measured": ["Measured on TiS2 (P-3m1): electronic permittivity 13.7 (in the basal plane, infrared reflectivity)."], "structure": {"cell": {"a": 3.411, "c": 12.595}, "sites": [["Ti", "2a", 0, 0, 0], ["S", "4f", "1/3", "2/3", 0.1115]], "relaxed_in": "r²SCAN+rVV10", "starting_structure": "a calculated one from the Alexandria database"}, "ground_state": {"method": "r²SCAN+rVV10", "program": "dft", "energy_above_hull_meV_per_atom": 27, "magnetic_order": "none"}, "notes_on_the_results": {"notes": ["In r²SCAN+rVV10 the crystal has almost no gap, so any laser would be in resonance.", "In r²SCAN+rVV10 the least direct gap is only 0.60 eV, under our limit of 0.7 eV, below which a response of third order depends strongly on the gap, and may not be converged. So the lines' areas are unsettled, and nothing that rests on them counts as a value.", "By the unsettled areas, the line of largest area, at 343 cm⁻¹ and of symmetry A1g, has an efficiency of 24240 × 10⁻⁹ per cm and steradian, and 77% of the area of all the lines. Together, they have 31514 × 10⁻⁹ per cm and steradian.", "In the vibration at 343 cm⁻¹, with the largest move of an atom taken as 0.1 Å, the first-order changes of length include +0.06 Å for Ti–S (2.42 Å long).", "With a least direct gap of only 0.60 eV in r²SCAN+rVV10, the Raman strengths are rough, and in our test a gap of 1.2 eV gave ZnO the wrong strongest line. They grow fast as a gap narrows, so any error in the gap shows in them, and a laser of 2.33 eV that is near the real gap, or above it, gives other strengths, by resonance.", "An imaginary frequency means that in r²SCAN+rVV10 the crystal would distort along that vibration. Moving the atoms along the vibration at 24i cm⁻¹ would lower the space group to Cmc2_1 or C222_1, or further, depending on how its components are combined.", "An imaginary mode, E2u at 24i cm⁻¹, isn't Raman-active, and so isn't among the lines.", "Its harmonic spectrum, by frozen waves, has a mode of 34i cm⁻¹ at M, so the crystal may distort at 0 K, and all of this is for the undistorted structure.", "The remaining notes are on the crystal's structure and ground state.", "The crystal lies 27 meV per atom above another structure of this formula, one from the Materials Project in space group P-3m1.", "In r²SCAN+rVV10, a gap as narrow as this crystal's is often half the real one, or less."]}, "run_times": {"this_property": ["r²SCAN+rVV10 finite-difference Γ-point phonons with their ground state (6 atoms, 363 k-points): 16 s on 16 vCPUs (AMD EPYC).", "r²SCAN DFPT permittivity and Born charges with their ground state (6 atoms, 363 k-points, 1,156-point k-mesh for the density and further k-points of its own for the field's response): 35 s on 16 vCPUs (Intel Xeon).", "r²SCAN DFPT Raman tensors and χ⁽²⁾ with their ground state (6 atoms, 98 k-points, 900-point k-mesh for the density and further k-points of its own for the field's response): 2.8 min on 16 vCPUs (Intel Xeon).", "Together these used 59 vCPU-minutes."]}}